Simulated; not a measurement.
{"formula": "LiAg2RuF8", "space_group": "P2/m", "property": "magnetic ground state among collinear orders", "method": {"name": "r²SCAN", "program": "dft", "known_error": "On oxides and halides that come out as metals without a U in our tests, it told rightly whether a magnet has a net moment or is an antiferromagnet in 25 of 44, and gave moments to 32 of 38 that have no magnetic order. Its competing phases and elements may have used any of our builds. Put on one zero, their energies agreed within 0.13 meV per atom in nine of ten, but about one magnetic run in fifty ended in another state."}, "notes": ["The moments are spins alone, and a site's is that within a sphere whose radius is about 0.4 of its atom's shortest bond. That holds only a third to three quarters of a 4d or 5d ion's spin.", "A label such as F1 counts that element's sites, in the structure's order.", "Without a U, r²SCAN can turn an insulating oxide or halide with moments into a metal.", "r²SCAN can give a metal moments that are too large, or that the real one lacks, and can choose the wrong order."], "caution": "Some of these results are doubtful; see the notes after them.", "values": {"magnetic_order": "ferromagnetic", "kind_of_order_is_decided_in_this_method": false, "net_moment_μB_per_formula_unit": 3.0, "magnetisation_T": 0.2, "site_moments_μB": {"Ag": 0.19, "Ru": 1.39, "F1": 0.05, "F2": 0.1, "F3": 0.09}, "spin_polarisation_at_fermi_level_percent": -100, "whole_band_gap_of_the_insulating_spin_eV": 2.09, "list_of_orders": [{"order": "parallel spins", "energy_meV_per_magnetic_atom": 0}, {"order": "spins opposed in none of the Ru–Ru pairs at 4.96 Å, none at 5.05 Å and all at 6.99 Å", "energy_meV_per_magnetic_atom": 0.3}, {"order": "spins opposed in all of the Ru–Ru pairs at 4.96 Å, all at 5.05 Å and all at 6.99 Å", "energy_meV_per_magnetic_atom": 5.0}, {"order": "spins opposed in all of the Ru–Ru pairs at 4.96 Å, all at 5.05 Å and none at 6.99 Å", "energy_meV_per_magnetic_atom": 5.7}]}, "structure": {"cell": {"a": 5.047, "b": 6.986, "c": 4.96, "beta": 97.22}, "sites": [["Li", "1a", 0, 0, 0], ["Ag", "2l", 0.5, 0.2326, 0.5], ["Ru", "1b", 0, 0.5, 0], ["F", "2m", 0.284, 0, 0.2543], ["F", "2n", 0.3134, 0.5, 0.2618], ["F", "4o", 0.1485, 0.3045, 0.8009]], "relaxed_in": "r²SCAN", "starting_structure": "a calculated one from the Alexandria database"}, "ground_state": {"method": "r²SCAN", "program": "dft", "energy_above_hull_meV_per_atom": 60}, "notes_on_the_results": {"notes": ["By their coarse meshes of k-points, the list's energies can be several meV off.", "The polarisation is averaged over about 0.1 eV, and is negative since it favours the minority spin.", "The magnetic order is undecided, since the lowest states are too close to rank with confidence. One of them has opposed spins and no net moment, and the values are for another. The pairs that F bridges at over 140° are Ag–F–Ru at 4.19 Å (144°).", "This is the lowest state found from 18 collinear starts. The list's distances and energies, per Ru, are from rougher runs with fewer k-points, on the structure relaxed from parallel spins. With the full k-points, and relaxed only where that promised a gain, the best other state lies 0.8 meV per Ru higher. The list leaves out further states, from +7.8 up.", "It is a half-metal, with its gap in the majority spin.", "The ground state leaves out spin–orbit coupling, which is strong on Ru, and can change or remove the moments, and with them the order and any gap."]}}